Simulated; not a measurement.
{"series": "Ions by the loss of I from CCl₄₋ₙIₙ, in the gas", "what_changes": "the number of Cl ligands that I replaces, n", "about": "These values are gathered from the members' own records, and the series may have further members that aren't given here. A pair of members is compared in the methods that have both. The methods disagree on it if two put it in opposite orders, each by more than any stated margin, and it's otherwise too close to tell if one is within that margin. Signs are counted likewise. A percentage is null where the mean size is within the margin. Agreement between methods doesn't show that they're right.", "quantities": [{"quantity": "the threshold at 0 K of dissociative attachment, with the electron on what is lost, in eV", "methods_and_checks": ["A threshold is the least energy that an electron has to bring for the parts at rest, with no barrier or resonance calculated, and a negative one means that the step gives out energy. Single points in PySCF, in a triple-zeta basis with diffuse functions (quadruple zeta for CCSD(T)), on ωB97X-D3(BJ) structures, with a shared spin–orbit shift and, unless the value is vertical, zero-point energy. A member may never have been made. Each ion has the lowest form that any start reached. Other isomers weren't searched for, and may lie lower. Thresholds of attachment aren't checked against measurements."], "members": [{"member": "e⁻ + CCl3I → CCl3 + I⁻", "ωB97M-V": -1.37, "PBE0-D3(BJ)": -1.46, "r²SCAN-D4": -1.59, "B2GP-PLYP-D3(BJ)": -1.31, "CCSD(T)": -1.31}, {"member": "e⁻ + CCl2I2 → CCl2I + I⁻", "ωB97M-V": -1.38, "PBE0-D3(BJ)": -1.46, "r²SCAN-D4": -1.62, "B2GP-PLYP-D3(BJ)": -1.29, "CCSD(T)": -1.33}, {"member": "e⁻ + CClI3 → CClI2 + I⁻", "ωB97M-V": -1.38, "PBE0-D3(BJ)": -1.46, "r²SCAN-D4": -1.65, "B2GP-PLYP-D3(BJ)": -1.27, "CCSD(T)": -1.36}, {"member": "e⁻ + CI4 → CI3 + I⁻", "ωB97M-V": -1.38, "PBE0-D3(BJ)": -1.47, "r²SCAN-D4": -1.68, "B2GP-PLYP-D3(BJ)": -1.25, "CCSD(T)": -1.39}], "agreement": {"margin": 0.05, "all methods": {"on_each_member's_sign": {"agree": 4, "disagree": 0}, "on_each_pair's_order": {"agree": 0, "disagree": 1, "too_close_to_tell": 5}}, "PBE0-D3(BJ) against ωB97M-V": {"on_each_member's_sign": {"agree": 4, "disagree": 0}, "on_each_pair's_order": {"agree": 0, "disagree": 0, "too_close_to_tell": 6}, "mean_difference": -0.085, "mean_absolute_difference_as_percent_of_the_mean_size": 6.2, "mean_absolute_difference_in_changes_between_members_as_percent_of_their_mean_size": null}, "r²SCAN-D4 against ωB97M-V": {"on_each_member's_sign": {"agree": 4, "disagree": 0}, "on_each_pair's_order": {"agree": 0, "disagree": 0, "too_close_to_tell": 6}, "mean_difference": -0.258, "mean_absolute_difference_as_percent_of_the_mean_size": 18.7, "mean_absolute_difference_in_changes_between_members_as_percent_of_their_mean_size": null}, "B2GP-PLYP-D3(BJ) against ωB97M-V": {"on_each_member's_sign": {"agree": 4, "disagree": 0}, "on_each_pair's_order": {"agree": 0, "disagree": 0, "too_close_to_tell": 6}, "mean_difference": 0.0975, "mean_absolute_difference_as_percent_of_the_mean_size": 7.1, "mean_absolute_difference_in_changes_between_members_as_percent_of_their_mean_size": null}, "CCSD(T) against ωB97M-V": {"on_each_member's_sign": {"agree": 4, "disagree": 0}, "on_each_pair's_order": {"agree": 0, "disagree": 0, "too_close_to_tell": 6}, "mean_difference": 0.03, "mean_absolute_difference_as_percent_of_the_mean_size": 2.5, "mean_absolute_difference_in_changes_between_members_as_percent_of_their_mean_size": null}}}, {"quantity": "the threshold at 0 K of dissociative ionisation, in eV", "methods_and_checks": ["A threshold is the least energy that an electron has to bring for the parts at rest, with no barrier or resonance calculated, and a negative one means that the step gives out energy. Single points in PySCF, in a triple-zeta basis with diffuse functions (quadruple zeta for CCSD(T)), on ωB97X-D3(BJ) structures, with a shared spin–orbit shift and, unless the value is vertical, zero-point energy. A member may never have been made. Each ion has the lowest form that any start reached. Other isomers weren't searched for, and may lie lower. The check that follows covers only the members that are marked as within it. On 16 measured thresholds of dissociative ionisation (of halomethanes, three hydrides and three carbonyls), ωB97M-V is off by a mean of 0.25 eV (2.1%), which passes the limit of 3% that was set beforehand, as do its trends."], "members": [{"member": "e⁻ + CCl2I2 → CCl2I⁺ + I + 2 e⁻", "note": "It's within the check.", "ωB97M-V": 9.33, "PBE0-D3(BJ)": 9.34, "r²SCAN-D4": 9.18, "B2GP-PLYP-D3(BJ)": 9.37, "CCSD(T)": 9.42}, {"member": "e⁻ + CClI3 → CClI2⁺ + I + 2 e⁻", "note": "It's within the check.", "ωB97M-V": 9.19, "PBE0-D3(BJ)": 9.15, "r²SCAN-D4": 8.96, "B2GP-PLYP-D3(BJ)": 9.18, "CCSD(T)": 9.19}, {"member": "e⁻ + CI4 → CI3⁺ + I + 2 e⁻", "note": "It's within the check.", "ωB97M-V": 9.07, "PBE0-D3(BJ)": 8.99, "r²SCAN-D4": 8.76, "B2GP-PLYP-D3(BJ)": 9.01, "CCSD(T)": 9.01}], "agreement": {"margin": 0.05, "all methods": {"on_each_member's_sign": {"agree": 3, "disagree": 0}, "on_each_pair's_order": {"agree": 3, "disagree": 0}}, "PBE0-D3(BJ) against ωB97M-V": {"on_each_member's_sign": {"agree": 3, "disagree": 0}, "on_each_pair's_order": {"agree": 3, "disagree": 0}, "mean_difference": -0.0367, "mean_absolute_difference_as_percent_of_the_mean_size": 0.5, "mean_absolute_difference_in_changes_between_members_as_percent_of_their_mean_size": 34.6}, "r²SCAN-D4 against ωB97M-V": {"on_each_member's_sign": {"agree": 3, "disagree": 0}, "on_each_pair's_order": {"agree": 3, "disagree": 0}, "mean_difference": -0.23, "mean_absolute_difference_as_percent_of_the_mean_size": 2.5, "mean_absolute_difference_in_changes_between_members_as_percent_of_their_mean_size": 61.5}, "B2GP-PLYP-D3(BJ) against ωB97M-V": {"on_each_member's_sign": {"agree": 3, "disagree": 0}, "on_each_pair's_order": {"agree": 3, "disagree": 0}, "mean_difference": -0.01, "mean_absolute_difference_as_percent_of_the_mean_size": 0.4, "mean_absolute_difference_in_changes_between_members_as_percent_of_their_mean_size": 38.5}, "CCSD(T) against ωB97M-V": {"on_each_member's_sign": {"agree": 3, "disagree": 0}, "on_each_pair's_order": {"agree": 3, "disagree": 0}, "mean_difference": 0.01, "mean_absolute_difference_as_percent_of_the_mean_size": 0.5, "mean_absolute_difference_in_changes_between_members_as_percent_of_their_mean_size": 57.7}}}, {"quantity": "the threshold at 0 K of dissociative attachment, with the electron on what remains, in eV", "methods_and_checks": ["A threshold is the least energy that an electron has to bring for the parts at rest, with no barrier or resonance calculated, and a negative one means that the step gives out energy. Single points in PySCF, in a triple-zeta basis with diffuse functions (quadruple zeta for CCSD(T)), on ωB97X-D3(BJ) structures, with a shared spin–orbit shift and, unless the value is vertical, zero-point energy. A member may never have been made. Each ion has the lowest form that any start reached. Other isomers weren't searched for, and may lie lower. Thresholds of attachment aren't checked against measurements."], "members": [{"member": "e⁻ + CCl2I2 → CCl2I⁻ + I", "ωB97M-V": -0.6, "PBE0-D3(BJ)": -0.51, "r²SCAN-D4": -0.73, "B2GP-PLYP-D3(BJ)": -0.48, "CCSD(T)": -0.63}, {"member": "e⁻ + CClI3 → CClI2⁻ + I", "ωB97M-V": -0.73, "PBE0-D3(BJ)": -0.68, "r²SCAN-D4": -0.92, "B2GP-PLYP-D3(BJ)": -0.6, "CCSD(T)": -0.79}, {"member": "e⁻ + CI4 → CI3⁻ + I", "ωB97M-V": -0.83, "PBE0-D3(BJ)": -0.82, "r²SCAN-D4": -1.08, "B2GP-PLYP-D3(BJ)": -0.71, "CCSD(T)": -0.92}], "agreement": {"margin": 0.05, "all methods": {"on_each_member's_sign": {"agree": 3, "disagree": 0}, "on_each_pair's_order": {"agree": 3, "disagree": 0}}, "PBE0-D3(BJ) against ωB97M-V": {"on_each_member's_sign": {"agree": 3, "disagree": 0}, "on_each_pair's_order": {"agree": 3, "disagree": 0}, "mean_difference": 0.05, "mean_absolute_difference_as_percent_of_the_mean_size": 6.9, "mean_absolute_difference_in_changes_between_members_as_percent_of_their_mean_size": 34.8}, "r²SCAN-D4 against ωB97M-V": {"on_each_member's_sign": {"agree": 3, "disagree": 0}, "on_each_pair's_order": {"agree": 3, "disagree": 0}, "mean_difference": -0.19, "mean_absolute_difference_as_percent_of_the_mean_size": 26.4, "mean_absolute_difference_in_changes_between_members_as_percent_of_their_mean_size": 52.2}, "B2GP-PLYP-D3(BJ) against ωB97M-V": {"on_each_member's_sign": {"agree": 3, "disagree": 0}, "on_each_pair's_order": {"agree": 3, "disagree": 0}, "mean_difference": 0.123, "mean_absolute_difference_as_percent_of_the_mean_size": 17.1, "mean_absolute_difference_in_changes_between_members_as_percent_of_their_mean_size": 4.3}, "CCSD(T) against ωB97M-V": {"on_each_member's_sign": {"agree": 3, "disagree": 0}, "on_each_pair's_order": {"agree": 3, "disagree": 0}, "mean_difference": -0.06, "mean_absolute_difference_as_percent_of_the_mean_size": 8.3, "mean_absolute_difference_in_changes_between_members_as_percent_of_their_mean_size": 26.1}}}]}